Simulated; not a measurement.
{"formula": "Ca3SbP", "space_group": "Cm", "property": "relaxed structure and formation energy", "method": {"name": "r²SCAN+rVV10", "program": "dft"}, "notes": ["A learned potential took the relaxation's first steps, and DFT finished it. No distortion of lower symmetry was looked for, except any that an order of spins or orbitals brings, so the crystal may be unstable against one.", "The values with spin–orbit coupling rest on a further run, with no atom moved. All the others leave it out.", "The hull is built from a list of measured and predicted phases of these elements, in the same method. Most of those were relaxed by a learned potential and then loosely by DFT, which in a few left the potential's cell as it was.", "A label such as Ca1 counts that element's sites, in the structure's order.", "The formation energy is relative to fcc Ca, rhombohedral Sb and black P (measured enthalpies usually start from red P or else from white P, which lies higher).", "Without spin–orbit coupling, a narrow gap in r²SCAN+rVV10 of a compound of Sb, Te, Hg or Tl can be too wide as well as too narrow."], "structure": {"cell": {"a": 18.086, "b": 4.555, "c": 7.541, "beta": 92.6}, "sites": [["Ca", "2a", 0, 0, 0], ["Ca", "2a", 0.0518, 0, 0.5296], ["Ca", "2a", 0.298, 0, 0.0839], ["Ca", "2a", 0.3776, 0, 0.5648], ["Ca", "2a", 0.6505, 0, 0.9342], ["Ca", "2a", 0.7076, 0, 0.4175], ["Sb", "2a", 0.2231, 0, 0.7076], ["Sb", "2a", 0.8806, 0, 0.2863], ["P", "2a", 0.1419, 0, 0.2011], ["P", "2a", 0.51, 0, 0.7598]], "relaxed_in": "r²SCAN+rVV10", "before_relaxation": {"source": "a calculated one from the Alexandria database", "space_group": "Cm", "cell": {"a": 18.25, "b": 4.577, "c": 7.579, "beta": 92.77}, "sites": [["Ca", "2a", 0, 0, 0], ["Ca", "2a", 0.0518, 0, 0.5311], ["Ca", "2a", 0.2967, 0, 0.0876], ["Ca", "2a", 0.3777, 0, 0.5676], ["Ca", "2a", 0.6499, 0, 0.935], ["Ca", "2a", 0.7072, 0, 0.4179], ["Sb", "2a", 0.2232, 0, 0.7088], ["Sb", "2a", 0.8809, 0, 0.2875], ["P", "2a", 0.1414, 0, 0.202], ["P", "2a", 0.5104, 0, 0.7598]]}}, "values": {"formation_energy_eV_per_atom": -1.228, "energy_above_hull_meV_per_atom": 60, "cohesive_energy_eV_per_atom": 3.82, "band_gap_eV": 1.17, "gap_is_direct": false, "least_direct_gap_eV": 1.23, "density_g_per_cm3": 2.92, "volume_Å3_per_atom": 31.04, "magnetic_order": "none", "formation_energy_with_spin_orbit_eV_per_atom": -1.228, "band_gap_with_spin_orbit_eV": 1.1, "least_direct_gap_with_spin_orbit_eV": 1.14, "dimensions_of_bonding": 3, "is_polar": true, "nearest_neighbours_Å": {"Ca–P": 2.75, "Ca–Sb": 3.04}, "neighbours": {"Ca1": "3 P at 2.92 Å and 1 Sb at 3.12 Å [CaP₃Sb tetrahedron, angles 102 to 120°]", "Ca2": "3 P (2 at 2.98 and 1 at 3.03 Å) and 2 Sb at 3.32 and 3.53 Å [CaP₃, with angles of 100 and 130°]", "Ca3 and Ca4": "1 P at 2.75 to 3.00 Å and 3 Sb at 3.04 to 3.10 Å [CaPSb₃, with angles of 84 to 129°]", "Ca5": "3 P (1 at 2.81 and 2 at 3.05 Å) and 2 Sb at 3.17 Å [CaP₃, with angles of 97 and 104°]", "Ca6": "2 P at 3.01 Å and 3 Sb (2 at 3.16 and 1 at 3.32 Å)", "Sb1": "7 Ca at 3.04 to 3.32 Å", "Sb2": "7 Ca at 3.09 to 3.53 Å", "P1": "7 Ca at 2.92 to 3.05 Å", "P2": "6 Ca at 2.75 to 2.98 Å [PCa₆ octahedron, angles 78 to 105°]"}, "shortest_distances_of_other_pairs_Å": {"Ca–Ca": 3.6}, "lowest_mixture_of_other_formulas": [{"formula": "Ca5Sb2P", "space_group": "Pnma", "share_of_atoms": 0.448, "formation_energy_eV_per_atom": -1.255, "structure_is_by_analogy": true}, {"formula": "Ca4P3", "space_group": "Pbam", "share_of_atoms": 0.336, "formation_energy_eV_per_atom": -1.353, "structure_is_by_analogy": true}, {"formula": "Ca16Sb11", "space_group": "P-42_1m", "share_of_atoms": 0.216, "formation_energy_eV_per_atom": -1.224, "structure_is_from": "Alexandria"}], "energy_above_that_mixture_meV_per_atom": 53}, "notes_on_the_results": {"notes": ["Through its 1 to 3 P, each Ca shares edges with 0 to 3 Ca, and corners with 5 to 14 Ca (Ca–P–Ca 74 to 176°). That count leaves out Sb.", "The crystal lies 60 meV per atom above another structure of this formula, one from Alexandria in space group Pnma. That structure has a formation energy of −1.287 eV per atom and 30.3 Å³ per atom, and is listed with 20 atoms in its primitive cell. On its own mesh of k-points, that structure's gap is 1.5 eV in r²SCAN+rVV10.", "No moments survive from a start with parallel spins.", "The band gap is indirect, from the zone-boundary point k = (1, 0, 0) to Γ. The least direct gap lies at Γ. Here k is in the reciprocal axes of the conventional cell."], "on_the_method": {"known_error": "On compounds with a large volume per atom in our tests, it missed measured formation enthalpies by 0.06 eV per atom and volumes by 1.7% on average. Its competing phases and elements may have used any of our builds. Put on one zero, their energies agreed within 0.13 meV per atom in nine of ten, but about one magnetic run in fifty ended in another state."}}, "run_times": {"relaxation_and_ground_state": ["The learned potential PET-MAD, first guess at the structure, which DFT may not use (10 atoms): 12 s on 4 vCPUs (Intel Xeon).", "r²SCAN+rVV10 single point, 3 runs (10 atoms): from 13 s (25 k-points) to 22 s (36 k-points, spin-polarised) on 4 vCPUs, summing to 53 s.", "r²SCAN+rVV10 relaxation (10 atoms, 36 k-points, 5 steps): 16 s on 16 vCPUs (Intel Xeon).", "r²SCAN+rVV10 single point with band energies (10 atoms, 36 k-points, bands at 78 k-points): 13 s on 16 vCPUs (Intel Xeon).", "r²SCAN+rVV10 single point with band energies (10 atoms, 36 k-points, bands at 21 k-points): 28 s on 4 vCPUs (Intel Xeon).", "r²SCAN+rVV10+SOC single point with band energies (10 atoms, 25 k-points, bands at 10 k-points): 16 s on 16 vCPUs (Intel Xeon).", "Together these used 18 vCPU-minutes."]}}